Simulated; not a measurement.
{"kind": "a ferroelectric domain wall's energy and its barrier to moving", "material": "LiI", "phase": "wurtzite (P6₃mc), whose non-polar parent has flat hexagonal layers. That phase is assumed, and needn't be the stable one, nor switch in practice", "condition": "on its own relaxed lattice", "wall": "180° wall on (10-10), the zigzag inversion boundary IDB*", "method": "Plane-wave PAW DFT at 0 K, with no applied field and no zero-point energy, in our DFT code, whose builds are named with the runs below. The main method is r²SCAN+rVV10, on whose forces the structures were relaxed. The periodic cell has 36 sites and two walls, and is 35 Å long. Its first two vectors are the single domain's, and its third was free. The two domains were joined at a plane and relaxed, from 3 starts. The learned potential PET-MAD then relaxed 15 shaken or shifted copies of one wall, and DFT tried 1 of the other forms that it found. The step is a climbing elastic band of 7 images, on which one wall moves by 3.90 Å to its next like place, everywhere at once. PET-MAD relaxed 4 starting paths, and DFT 2 of them, with steps that the potential proposed. All that was done again in r²SCAN and PBEsol, each from its own relaxed crystal. The values in LDA and HSE06 are single points on the main method's structures, stretched to each one's own lattice, which tend to agree better than separate relaxations would. Our DFT code's energies are on a 3×4×1 k-mesh through Γ, where the relaxations had it shifted, at a cutoff of 390 eV (300 in HSE06). Its search for lower electronic states was on for each of those points, which were closed shells, without spin. A real wall moves far more easily, by small nuclei and with the help of heat.", "numerical_checks": "In a few early wurtzites and PbTiO₃, VASP's wall energies and barriers on the same structures lay within 3% of these. In 19 walls a search three times as wide changed no energy by over 0.1%, and lowered no barrier by over 3.4 mJ/m² (7%). In short cells of 17 wurtzites and PbTiO₃ the RPA's wall energies lay 3 to 14% over r²SCAN's, and its barriers within 9%. In AgI, CuI and CuBr its energies were 25 to 290% higher, and its barriers up to 41%. In nine fluorites its energies lay within 3%, but for the Pbca wall's, which were about 10 mJ/m² (35 to 71%) lower, and its barriers were up to 54% higher. In longer cells GaN's values moved by under 1%, and the energy and barrier of PbTiO₃'s 90° wall by 1.5 and 11%.", "series": ["Domain walls in LiI, on its own relaxed lattice, changing the wall", "The 180° wall on (10-10), the zigzag inversion boundary IDB*, in bulk LiI that is strained across its polar axis, changing the biaxial strain", "The 180° wall on (10-10), the zigzag inversion boundary IDB*, in crystals of the wurtzite family on their own lattices, changing the crystal"], "lab_check": "No measured barrier or binding energy was found, nor any directly measured wall energy, so those are unchecked. The main method met five of six marks on walls' structure and gap, which were set beforehand. At GaN's (10-10) wall one domain's Ga layers lie 7.5 pm along c from the other's N layers, against a measured 8 ± 1 (7% less), and the wall expands by 4.7 pm, against 0 ± 4, which is the miss (1.7% of the planes' spacing; Labat et al., doi:10.1021/acsnano.5b03857). That plane is lower than (11-20), as is seen. The gap there is unchanged within 0.4%, where luminescence suggests a fall of 0.55% (arXiv:1607.04036). That met its mark only barely, so small changes of a gap shouldn't be trusted. In GaN with 31% Sc, the steps between facing columns are 2% larger for the metals, and 15% smaller for N, than those imaged in a film that its authors modelled at that share (arXiv:2312.08645).", "wall_energy_mJ_per_m2": {"r²SCAN+rVV10": 27.8, "r²SCAN": 23.0, "PBEsol": 22.7, "LDA": 29.2, "HSE06": 21.1}, "barrier_to_one_step_mJ_per_m2": {"r²SCAN+rVV10": 61.1, "r²SCAN": 55.5, "PBEsol": 56.7, "LDA": 67.0, "HSE06": 52.9}, "agreement": "The methods agree on the sign of the wall's energy, and span 28% of the largest value. The methods agree on the sign of the barrier, and span 21% of the largest value.", "frame": "The wall lies in the xy plane, with the domain A above it and B below, and a step moves it upwards, so that B grows. From the non-polar parent, A's cations are shifted against its anions towards +x, and B's towards −x, and at a 90° wall both towards +z as well. A row is a line of atoms along x.", "in_r²SCAN+rVV10": {"single_domain": {"lattice_Å": {"a": 4.503, "c": 7.313}, "change_of_polarisation_as_the_wall_passes_by_Berry_phases_µC_per_cm2": 44.7}, "expansion_across_the_wall_pm": 6, "offset_of_A's_cation_lattice_from_B's_along_x_and_y_pm": [152, 0], "rows_across_the_wall": {"columns": "element, height above the wall (Å), shift along x (Å) from the middle of its three anions in the basal plane and the two along c", "rows": ["Li -6.5 -0.899", "Li -5.2 -0.906", "Li -2.6 -0.882", "Li -1.3 -0.853", "Li 1.3 0.853", "Li 2.6 0.881", "Li 5.2 0.906", "Li 6.5 0.898"]}, "bonds_and_charges": {"about": "An ion's neighbours are the counter-ions within 1.27 times the mean of its three shortest bonds.", "in_a_domain": {"Li": {"ions_by_number_of_neighbours": {"4": 2}, "shortest_mean_longest_bond_Å": [2.748, 2.752, 2.755], "least_and_most_Bader_charge": [0.89, 0.89]}, "I": {"least_and_most_Bader_charge": [-0.89, -0.89]}}, "within_2.9_Å_of_the_wall": {"Li": {"ions_by_number_of_neighbours": {"4": 4}, "shortest_mean_longest_bond_Å": [2.736, 2.752, 2.772], "least_and_most_Bader_charge": [0.89, 0.89]}, "I": {"least_and_most_Bader_charge": [-0.89, -0.89]}}, "the_same_at_the_top_of_the_step": {"Li": {"ions_by_number_of_neighbours": {"3": 1, "4": 2}, "shortest_mean_longest_bond_Å": [2.693, 2.737, 2.812], "least_and_most_Bader_charge": [0.89, 0.9]}, "I": {"least_and_most_Bader_charge": [-0.9, -0.89]}}}, "step": {"wall's_area_in_the_cell_Å2": 32.9, "images'_energies_meV": [0, 17, 66, 126, 44, 125, 86, 15, 0], "share_of_the_step's_dipole_by_formal_charges": [0.0, 0.01, 0.1, 0.27, 0.52, 0.73, 0.86, 0.97, 1.0], "furthest_move": "Li, by 1.44 Å", "order": "The cell's 2 moving rows go one after another."}}, "in_r²SCAN": {"lattice_Å": {"a": 4.545, "c": 7.374}, "change_of_polarisation_as_the_wall_passes_by_Berry_phases_µC_per_cm2": 43.9}, "in_PBEsol": {"lattice_Å": {"a": 4.495, "c": 7.26}, "change_of_polarisation_as_the_wall_passes_by_Berry_phases_µC_per_cm2": 44.6}, "beyond_DFT": {"about": "Single points in a shorter cell, of 20 atoms, on the main method's structures and lattice. The RPA is on r²SCAN's orbitals, at 570 eV with a screening cutoff of 400 eV, and its convergence wasn't tested. Our DFT code warned of nothing.", "wall_energy_and_barrier_mJ_per_m2": {"RPA": [28, 61], "r²SCAN": [24, 56]}}, "band_edges": {"about": "On the k-mesh, with the potentials lined up in the middles of the domains.", "r²SCAN+rVV10": {"gap_of_a_single_domain_eV": 5.036, "gap_of_the_cell_with_walls_eV": 5.009, "shifts_of_its_valence_and_conduction_edges_eV": [0.03, 0.0]}, "HSE06": {"gap_of_a_single_domain_eV": 5.412, "gap_of_the_cell_with_walls_eV": 5.387, "shifts_of_its_valence_and_conduction_edges_eV": [0.03, 0.0]}}, "structure_in_r²SCAN+rVV10": {"about": "The atoms within 5.5 Å of the plane where the domains were joined, in Å.", "cell": [[7.313, 0.0, 0.0], [0.0, 4.503, 0.0], [0.0, 2.252, 35.213]], "atoms": ["Li 2.859 0.000 -5.245", "I 0.105 0.000 -5.195", "Li -0.779 0.000 -2.581", "I 3.775 0.000 -2.652", "Li 2.854 2.252 -1.399", "I 0.085 2.252 -1.277", "Li 0.731 2.252 1.411", "I 3.500 2.252 1.290", "Li 4.363 4.503 2.596", "I -0.191 4.503 2.663", "Li 0.726 4.503 5.256", "I 3.480 4.503 5.210"]}, "run_times": ["r²SCAN+rVV10 relaxation of the unit cell in our DFT code, with starts or steps proposed by the learned potential PET-MAD, and its Berry phases (4 atoms): 27 s on 8 vCPUs (AMD EPYC).", "r²SCAN+rVV10 relaxations and elastic bands of a clean wall in our DFT code, with starts or steps proposed by the learned potential PET-MAD, 2 runs (20 to 36 atoms): 171 to 553 s each on 16 vCPUs (AMD EPYC, Intel Xeon).", "r²SCAN+rVV10 single points in our DFT code, with a search for lower electronic states (36 atoms): 101 s on 16 vCPUs (Intel Xeon).", "LDA relaxation of the unit cell in our DFT code, with starts or steps proposed by the learned potential PET-MAD, and its Berry phases (4 atoms): 56 s on 8 vCPUs (Intel Xeon).", "LDA single points in our DFT code, with a search for lower electronic states (36 atoms): 29 s on 16 vCPUs (AMD EPYC).", "HSE06 relaxation of the unit cell in our DFT code, with starts or steps proposed by the learned potential PET-MAD (4 atoms): 31 s on 8 vCPUs (AMD EPYC).", "HSE06 single points in our DFT code, with a search for lower electronic states (36 atoms): 403 s on 16 vCPUs (Intel Xeon).", "r²SCAN relaxation of the unit cell in our DFT code, with starts or steps proposed by the learned potential PET-MAD, and its Berry phases (4 atoms): 21 s on 8 vCPUs (AMD EPYC).", "r²SCAN relaxations and elastic bands of a clean wall in our DFT code, with starts or steps proposed by the learned potential PET-MAD (36 atoms): 447 s on 16 vCPUs (Intel Xeon).", "r²SCAN single points in our DFT code, with a search for lower electronic states (36 atoms): 32 s on 16 vCPUs (AMD EPYC).", "PBEsol relaxation of the unit cell in our DFT code, with starts or steps proposed by the learned potential PET-MAD, and its Berry phases (4 atoms): 49 s on 8 vCPUs (Intel Xeon).", "PBEsol relaxations and elastic bands of a clean wall in our DFT code, with starts or steps proposed by the learned potential PET-MAD (36 atoms): 428 s on 16 vCPUs (AMD EPYC).", "PBEsol single points in our DFT code, with a search for lower electronic states (36 atoms): 25 s on 16 vCPUs (AMD EPYC).", "single point with r²SCAN, then the RPA, in our DFT code, 3 runs (20 atoms): 1,890 to 6,087 s each on 60 vCPUs (Intel Xeon)."]}